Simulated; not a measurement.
{"series": "cyclo[C(CC)CHCHCHCHCH]* + O* → cyclo[C(CC)CCHCHCHCH]* + OH*, on the clean faces of conductors", "what_changes": "the face", "about": "These values are gathered from the members' own records, and the series may have further members that aren't given here. A pair of members is compared in the methods that have both. The methods disagree on it if two put it in opposite orders, each by more than any stated margin, and it's otherwise too close to tell if one is within that margin. Signs are counted likewise. A percentage is null where the mean size is within the margin. Agreement between methods doesn't show that they're right.", "quantities": [{"quantity": "the reaction's energy, in eV", "methods_and_checks": ["Plane-wave PAW DFT. rev-vdW-DF2 made the structures and vibrations, from starts that learned potentials proposed, and r²SCAN+rVV10, optB88-vdW and RPBE are single points on those structures. optB88-vdW is close kin to rev-vdW-DF2, so their agreement shows little, and RPBE has no dispersion, so it binds large fragments too weakly. A star marks what is adsorbed. Each fragment is alone in its cell on a clean face, where a film that grows is crowded and rough. Energies are electronic, with no zero-point energy unless they say so. Against 9 binding energies of H, O and small molecules on Ru, Rh and Ir, derived from measurements, the mean absolute error was 0.33 eV (29% of the mean size) in rev-vdW-DF2, 0.49 (43%) in r²SCAN+rVV10, 0.33 (29%) in optB88-vdW and 0.29 (25%) in RPBE. In rev-vdW-DF2, all of them were too strong. RPBE's error is mostly that of NH₃ and two alkanes, which it binds too weakly or not at all. In rev-vdW-DF2, 7 differences between them of over 0.2 eV (0.61 on average) were 25% off, and 100% had the right sign. So rev-vdW-DF2 missed our pass mark (0.2 eV and 25%, with differences under 50% off and 85% right in sign). Trends between faces are barely tested. No measured case had a halogen, a precursor or a large ligand, or was on Mo or a compound."], "members": [{"member": "Mo(111)", "rev-vdW-DF2": 0.37, "r²SCAN+rVV10": 0.26, "optB88-vdW": 0.35, "RPBE": 0.13}, {"member": "Ru(10-15)", "rev-vdW-DF2": 0.43, "r²SCAN+rVV10": 0.42, "optB88-vdW": 0.43, "RPBE": 0.46}], "agreement": {"margin": 0.05, "all methods but RPBE": {"on_each_member's_sign": {"agree": 2, "disagree": 0}, "on_each_pair's_order": {"agree": 1, "disagree": 0}}, "all methods": {"on_each_member's_sign": {"agree": 2, "disagree": 0}, "on_each_pair's_order": {"agree": 1, "disagree": 0}}, "r²SCAN+rVV10 against rev-vdW-DF2": {"on_each_member's_sign": {"agree": 2, "disagree": 0}, "on_each_pair's_order": {"agree": 1, "disagree": 0}, "mean_difference": -0.06, "mean_absolute_difference_as_percent_of_the_mean_size": 15.0, "mean_absolute_difference_in_changes_between_members_as_percent_of_their_mean_size": 166.7}, "optB88-vdW against rev-vdW-DF2": {"on_each_member's_sign": {"agree": 2, "disagree": 0}, "on_each_pair's_order": {"agree": 1, "disagree": 0}, "mean_difference": -0.01, "mean_absolute_difference_as_percent_of_the_mean_size": 2.5, "mean_absolute_difference_in_changes_between_members_as_percent_of_their_mean_size": 33.3}, "RPBE against rev-vdW-DF2": {"on_each_member's_sign": {"agree": 2, "disagree": 0}, "on_each_pair's_order": {"agree": 1, "disagree": 0}, "mean_difference": -0.105, "mean_absolute_difference_as_percent_of_the_mean_size": 33.8, "mean_absolute_difference_in_changes_between_members_as_percent_of_their_mean_size": 450.0}}}, {"quantity": "the barrier, as the rise from the reactants to the highest of them, the top and the products, in eV", "methods_and_checks": ["Plane-wave PAW DFT. rev-vdW-DF2 made the structures and vibrations, from starts that learned potentials proposed, and r²SCAN+rVV10, optB88-vdW and RPBE are single points on those structures. optB88-vdW is close kin to rev-vdW-DF2, so their agreement shows little, and RPBE has no dispersion, so it binds large fragments too weakly. A star marks what is adsorbed. Each fragment is alone in its cell on a clean face, where a film that grows is crowded and rough. Energies are electronic, with no zero-point energy unless they say so. Against 15 barriers of small molecules on Ru, Rh, Ir and NiAl, derived from measurements (three are those of functionals that match molecular beams, one of them RPBE), the mean absolute error was 0.41 eV (46% of the mean size) in rev-vdW-DF2, 0.50 (55%) in r²SCAN+rVV10, 0.35 (39%) in optB88-vdW and 0.16 (18%) in RPBE. On average rev-vdW-DF2 put the 7 from the gas 0.56 eV (77%) too low, the 5 splittings on the surface 0.29 eV (31%) too low and the 3 recombinations 0.28 eV (22%) too high. In rev-vdW-DF2, 29 differences between them of over 0.2 eV (0.87 on average) were 58% off, and 86% had the right sign. So rev-vdW-DF2 missed our pass mark (0.2 eV and 25%, with differences under 50% off and 85% right in sign). RPBE met it. Trends between faces are barely tested. No measured case had a halogen, a precursor or a large ligand, or was on Mo or a silicide."], "members": [{"member": "Mo(111)", "rev-vdW-DF2": 1.2, "r²SCAN+rVV10": 1.29, "optB88-vdW": 1.21, "RPBE": 0.97}, {"member": "Ru(10-15)", "rev-vdW-DF2": 1.57, "r²SCAN+rVV10": 1.7, "optB88-vdW": 1.55, "RPBE": 1.67}], "agreement": {"margin": 0.05, "all methods but RPBE": {"on_each_member's_sign": {"agree": 2, "disagree": 0}, "on_each_pair's_order": {"agree": 1, "disagree": 0}}, "all methods": {"on_each_member's_sign": {"agree": 2, "disagree": 0}, "on_each_pair's_order": {"agree": 1, "disagree": 0}}, "r²SCAN+rVV10 against rev-vdW-DF2": {"on_each_member's_sign": {"agree": 2, "disagree": 0}, "on_each_pair's_order": {"agree": 1, "disagree": 0}, "mean_difference": 0.11, "mean_absolute_difference_as_percent_of_the_mean_size": 7.9, "mean_absolute_difference_in_changes_between_members_as_percent_of_their_mean_size": 10.8}, "optB88-vdW against rev-vdW-DF2": {"on_each_member's_sign": {"agree": 2, "disagree": 0}, "on_each_pair's_order": {"agree": 1, "disagree": 0}, "mean_difference": -0.005, "mean_absolute_difference_as_percent_of_the_mean_size": 1.1, "mean_absolute_difference_in_changes_between_members_as_percent_of_their_mean_size": 8.1}, "RPBE against rev-vdW-DF2": {"on_each_member's_sign": {"agree": 2, "disagree": 0}, "on_each_pair's_order": {"agree": 1, "disagree": 0}, "mean_difference": -0.065, "mean_absolute_difference_as_percent_of_the_mean_size": 11.9, "mean_absolute_difference_in_changes_between_members_as_percent_of_their_mean_size": 89.2}}}]}